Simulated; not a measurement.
{"formula": "LaOBr", "space_group": "P4/nmm", "property": "relaxed structure and ground state", "method": {"name": "optB88-vdW", "program": "VASP 6.6.1", "in_general": "The crystal is relaxed with density functional theory in VASP, a plane-wave PAW code, using optB88-vdW, a nonlocal van der Waals functional, with spin. DFT starts from a learned potential's guess (PET-MAD or PET-OMat) where that lies near the starting structure, and from the starting structure too where the guess goes far. A few collinear magnetic orders are tried wherever a moment survives, and the relaxation keeps the starting symmetry unless such an order lowers it. All this is at 0 K, for perfectly ordered crystals, without zero-point energy, spin–orbit coupling or a Hubbard U. VASP gives the energies, forces and stresses, and our own optimiser moves the atoms and the cell, with the stress corrected for the finite cutoff."}, "structure": {"origin_choice": 2, "cell": {"a": 4.154, "c": 7.471}, "sites": [["La", "2c", 0.25, 0.25, 0.161], ["O", "2a", 0.75, 0.25, 0], ["Br", "2c", 0.25, 0.25, 0.6371]], "relaxed_in": "optB88-vdW", "starting_structure": "a measured one from the Crystallography Open Database", "before_relaxation": {"space_group": "P4/nmm", "origin_choice": 2, "cell": {"a": 4.159, "c": 7.392}, "sites": [["La", "2c", 0.25, 0.25, 0.1622], ["O", "2a", 0.75, 0.25, 0], ["Br", "2c", 0.25, 0.25, 0.6349]]}}, "values": {"volume_Å3_per_atom": 21.49, "density_g_per_cm3": 6.05, "formation_energy_eV_per_atom": -3.208, "band_gap_eV": 3.65, "least_direct_gap_eV": 3.65, "magnetic_order": "none"}, "measured": ["Measured at an unlisted temperature: a = 4.159 Å and c = 7.392 Å (Haeuseler and Jung, Materials Research Bulletin 21, 1291, 1986; COD 1530049). The relaxed volume is 0.8% larger. In the measured cell, the relaxed fractional coordinates put every atom within 0.02 Å of its measured place."], "notes_on_the_results": {"notes": ["Relaxed LaOBr: space group P4/nmm, 6 atoms in the primitive cell, 21.49 Å³ per atom, 6.05 g/cm³", "Neighbours: La has 4 O at 2.40 Å and 5 Br (4 at 3.30 and 1 at 3.56 Å) [1 more Br at 3.91 Å]. O has 4 La at 2.40 Å. Br has 5 La (4 at 3.30 and 1 at 3.56 Å). The shortest La–La distance is 3.80 Å.", "Formation energy: −3.208 eV per atom, from double hcp La (space group P6_3/mmc), O₂ molecules and solid Br₂ (space group Cmce).", "Magnetism: no moments survive from a start with parallel spins.", "Band gap (optB88-vdW): 3.65 eV, direct, at Γ."]}, "run_times": {"this_calculation": ["VASP, optB88-vdW single point, 2 runs (6 atoms): 46 s (150 k-points) and 69 s (36 k-points, spin-polarised, light settings) on 16 vCPUs.", "The learned potential PET-OMat, finite-difference Hessian to precondition DFT's relaxation (6 atoms): 8 s on 4 vCPUs (Intel Xeon).", "VASP, optB88-vdW relaxation (6 atoms, 36 k-points, 5 steps): 8.4 min on 16 vCPUs (AMD EPYC).", "VASP, optB88-vdW single point with band energies (6 atoms, 64 k-points, bands at 66 k-points): 41 s on 16 vCPUs (AMD EPYC).", "Together these used 2.9 vCPU-hours."]}}